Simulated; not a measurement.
{"formula": "SrY2Ir9", "space_group": "R-3m", "property": "plasma frequency and Fermi velocity", "method": {"name": "r²SCAN", "program": "The DFT code and BoltzTraP2 26.3.1", "known_error": "In our tests on 28 metals, its plasma frequencies missed the measured ones by 13% in the median and were mostly too high, most of all in the magnets Fe and FeSn, at 1.7 and 2.6 times the measured."}, "notes": ["BoltzTraP2 interpolated the bands from 290 irreducible k-points. The sums over the Fermi surface are at 300 K, without spin–orbit coupling. The plasma frequency is Drude's, unscreened. All electrons are taken to have one mean free path λ, which isn't calculated. Correlations that make electrons heavier are left out."], "structure": {"cell": {"a": 5.333, "c": 26.025}, "sites": [["Sr", "3a", 0, 0, 0], ["Y", "6c", 0, 0, 0.1387], ["Ir", "3b", 0, 0, 0.5], ["Ir", "6c", 0, 0, 0.3322], ["Ir", "18h", 0.1656, 0.8344, 0.4155]], "relaxed_in": "r²SCAN", "starting_structure": "a calculated one from the Alexandria database"}, "values": {"plasma_frequency_eV": 3.05, "rms_fermi_velocity_1e5_m_per_s": 2.65, "resistivity_times_mean_free_path_1e-16_ohm_m2": 15.4, "lowest_plasma_frequency_eV": 3.0, "highest_plasma_frequency_eV": 3.07, "resistivity_times_mean_free_path_along_best_axis_1e-16_ohm_m2": 15.2, "resistivity_times_mean_free_path_along_worst_axis_1e-16_ohm_m2": 15.9}, "ground_state": {"method": "r²SCAN", "program": "dft", "energy_above_hull_meV_per_atom": 23, "magnetic_order": "none"}, "notes_on_the_results": {"notes": ["The plasma frequency is 3.07 eV in the ab plane and 3.00 along c, with a root mean square of 3.05. On their own k-mesh, these sums have 0.90 states per eV and atom at the Fermi level.", "The resistivity times λ is 15.2 × 10⁻¹⁶ Ω m² in the ab plane and 15.9 along c, with a harmonic mean of 15.4."]}, "run_times": {"this_property": ["r²SCAN single point with band energies (12 atoms, 242 k-points, bands at 48 k-points): 26 s on 4 vCPUs (AMD EPYC).", "r²SCAN single point with band energies, 4 runs (12 atoms, 242 k-points): from 15 s (bands at 132 k-points) to 31 s (bands at 320 k-points) on 16 vCPUs, summing to 89 s.", "BoltzTraP2, band interpolation and Boltzmann transport, 3 runs (12 atoms, 10 bands): from 3 s (48 irreducible k-points) to 4 s (290 irreducible k-points) on 4 vCPUs (AMD EPYC), summing to 11 s.", "Together these used 26 vCPU-minutes."]}}